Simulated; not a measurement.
{"formula": "CsAuTiSe3", "space_group": "C2/m", "property": "Mössbauer parameters", "of": {"nucleus": "197Au"}, "method": {"name": "r²SCAN+rVV10", "program": "dft", "known_error": "Those of linear gold(I) were 11 to 38% too small, and those of square-planar gold(III) up to 1.9 mm/s off, most of all where the measured one is near zero."}, "notes": ["Spin–orbit coupling is left out, which can move the gradients at and beside Au. In our tests it moved some heavy elements' by next to nothing, and Bi's in Bi₂Se₃ by over half.", "The line was fitted to shifts from −1.47 to +2.45 mm/s, so one outside that range may be further off."], "caution": "The crystal's structure or ground state is in some doubt; see the notes after the results.", "values": {"sites": {"Au": {"isomer_shift_mm_per_s": null, "quadrupole_splitting_mm_per_s": -5.32, "Vzz_1e21_V_per_m2": -49.4, "asymmetry": 0.29, "Vzz_axis": "towards a neighbouring Se"}}}, "structure": {"cell": {"a": 14.633, "b": 7.614, "c": 7.102, "beta": 109.29}, "sites": [["Cs", "4i", 0.1548, 0, 0.7835], ["Au", "4g", 0, 0.2781, 0], ["Ti", "4i", 0.4314, 0, 0.6417], ["Se", "4i", 0.3906, 0, 0.2829], ["Se", "8j", 0.1441, 0.2412, 0.2905]], "relaxed_in": "r²SCAN+rVV10", "starting_structure": "a guess, made by putting other elements into another crystal's structure, and relaxing or resizing it with learned potentials"}, "ground_state": {"method": "r²SCAN+rVV10", "program": "dft", "energy_above_hull_meV_per_atom": 29, "magnetic_order": "none"}, "notes_on_the_results": {"notes": ["The parameters are for atoms at rest. Velocities are for the γ ray of 77.3 keV. The splitting has the sign of eQVzz, for the ground level's tabulated quadrupole moment Q of +547 mb (Stone, IAEA, INDC(NDS)-0833, 2021).", "At Au the isomer shift comes out as +3.05 mm/s.", "By Löwdin's projections in the DFT code, Au's d orbitals hold 9.64 electrons, and dxy + dx²−y² − (dxz + dyz)/2 − dz² is +0.20, with z along the axis of Vzz. These counts move charge from anions to cations, so they compare only between sites with like neighbours, and to about 0.03 electron. A positive imbalance makes Vzz more positive, but uneven p orbitals, which aren't counted, often outweigh it.", "The isomer shift is against a source in Pt, from the density at the nucleus by a straight line that is fitted to the measured shifts of 12 sites. It misses those by nearly a fifth of their range, so the shift isn't given as a value.", "The remaining notes are on the crystal's structure and ground state.", "At its size, the gap in r²SCAN+rVV10 is typically 20 to 40% too narrow, by our tests, and can be under half the real one."]}, "run_times": {"this_property": ["r²SCAN+rVV10 single point with electric field gradients (12 atoms, 120 k-points): 2.0 min on 4 vCPUs (Intel Xeon).", "r²SCAN+rVV10 single point (12 atoms, 120 k-points): 28 s on 16 vCPUs (AMD EPYC).", "Together these used 16 vCPU-minutes."]}}